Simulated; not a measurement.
{"subject": "A step of wet etching: the Si–O bond of Si(CH₃)₃–OSiH₃, attacked in water by F⁻, with 3 further water molecules", "context": "The cluster is a free molecule that stands for one site of a low-k organosilicate, with no lattice to hold it. The etchant is met in ammonium fluoride and buffered HF. Clusters and etchants are crossed systematically, so this needn't be a workable etch, and one step's rate isn't a film's etch rate.", "cluster_smiles": "C[Si:1](C)(C)[O:2][SiH3]", "etchant_smiles": "[F-:3]", "numbered_atoms": "1 is the centre, 2 leaves it, and 3 or an atom like it attacks. Protons on N, O, S and halogens are free to move, so the names are of the starting forms.", "total_charge": -1, "method": {"search": "A learned potential (OrbMol-v2), with a correction for the solvent that we fitted to DFT, searched at random for the complexes, intermediates and saddles, with protons passing directly or by way of the other molecules. It kept only paths on which the named etchant breaks the named bond, though a water may bind the centre too, and which leave the cluster's other bonds whole. So an attack by another of the molecules, on another bond or on a capping group may be faster. Most of that search ran on a quicker network that we taught to copy the potential, which then refined the lowest. All structures are closed shells, so no path by way of radicals, or of the solid's own electrons and holes, was searched.", "structures_and_vibrations": "B3LYP-D4 in PySCF, in a C-PCM continuum of water with SMD's radii (but at least 2 Å for metals), then converged the lowest candidates, followed each saddle downhill to both its ends by relaxations in short steps, and gave the vibrations, by differences of its forces. Its basis is def2-SVP on H to F, and def2-TZVP on heavier atoms without the main groups' f functions, with diffuse functions on N, chalcogens and halogens. Every structure, vibration and energy here is from DFT or beyond. ", "energies": "Final energies are single points by PySCF, in the def2-TZVPD basis with density fitting, in SMD's continuum of water at 25 °C, with SMD18's radii for Br and I and at least 2 Å for each metal. Elements past Kr have def2's scalar-relativistic core potentials, and there is no other relativity, no spin–orbit coupling and no counterpoise correction. The second continuum is C-PCM, with 1.2 times the van der Waals radii (1.32 Å for H, and at least 2.4 Å for metals) and no surface tensions. The values in a vacuum are on the same structures. There most ions with two or more negative charges don't bind their last electrons, which only the basis holds in. CCSD(T) is a composite estimate of its basis limit in a vacuum, with ωB97M-V's solvation energy added: Hartree–Fock in quadruple zeta, MP2's correlation extrapolated from triple and quadruple zeta (both by PySCF), and Psi4's DLPNO-CCSD(T) less its local MP2 in triple zeta, with its normal cut-offs, but for a tight one on pairs and looser ones on triples. The bases are jun-cc-pV(n+d)Z for H, B to F and Al to Cl, cc-pwCVnZ for the d block, and aug-cc-pwCVnZ less its highest diffuse shell for the heavier p block, with core potentials from Cu on. The d block's outer cores and the heavier p block's d shells are correlated, and other cores are frozen. On 14 small reactions of ours, the local approximation was 0.014 eV (0.6% of their mean size) from canonical CCSD(T) on average, and at most 0.04 eV (3%), and bound every complex a little too weakly.", "charges_and_bond_orders": "Charges, Wiberg's bond orders (both in intrinsic atomic orbitals) and frontier levels are ωB97M-V's in SMD. Atoms are numbered by their lines in that point's own structure, and angles are in degrees.", "free_energies": "A free energy adds to each method's energy the zero-point and thermal terms of a rigid rotor and harmonic oscillator, with Grimme's free-rotor entropy for soft modes, at 1 mol/L. Each state is the lowest arrangement that was found for it, with no symmetry number or entropy of conformers, so values are for one bond. Changes of conformer and of hydrogen bonds, the moves of protons away from an intermediate's centre or within the reactants' and products' complexes, and a metal's uptake of water are all taken to be fast.", "barriers_and_rates": "The barrier is the largest rise in free energy along the path, from the separate reactants, their complex, or any intermediate that is reached before that rise's top. B3LYP-D4, with estimated thermal terms, judges which minima off the path are so reached. But where such a minimum seemed deep enough to raise the barrier, and its way in lay within about 30 kJ/mol of that top, ωB97M-V at 25 °C settles it for all methods. Every method's barrier is along the path that is lowest by ωB97M-V, which needn't be its own lowest. Rates are Eyring's, with no tunnelling or recrossing. The continuum is that of pure water at 25 °C at every temperature, which is a rough stand-in for a hot or concentrated bath, and its own entropy is counted in the energy. Bringing molecules together costs a gas's entropy here, so a barrier from the separate reactants probably grows too fast with temperature, by roughly 15 kJ/mol in 100 K, and these rates give no reliable activation energy."}, "known_errors": "These calculations missed their check against measurements, in every method. On 31 measured rates of molecules in water, ωB97M-V's barriers are 13 kJ/mol (17%) off on average, which is over a hundredfold in rate. It orders 49 of 53 clearly different pairs of molecules' rates rightly, but its differences are about as far off as the measured ones are large. Against 19 etch rates of Si, Ge and their compounds, each taken as one site's barrier, it's 27 kJ/mol (30%) off, and orders only 16 of 21 clear pairs rightly, so it doesn't predict selectivities. Its 22 activation energies are 30 kJ/mol (51%) too low on average. No molecule tested an oxidation, fluoride's attack on Si, or any bond of Si or Ge but Si–O, and nothing tested HfO₂, ZrO₂, a low-k film or any III–V compound but AlN. For Si–O bonds, ωB97M-V's barriers are 13 kJ/mol (19%) too high on average for four methylsiloxanes with H₃O⁺ and OH⁻, but 30 (30%) too low against six etch rates of silica. In our own tests, three new searches in place of the one, with an earlier and less thorough way of following them up, moved 102 barriers by 4 kJ/mol (6%) on average, 13 of them by over 10, and by at most 26. Converging and vibrating the structures again in a triple-zeta basis on every atom moved 21 smaller cases' barriers by 1.2 kJ/mol (1.4%) on average, and by at most 4. The forces leave out the grid's response. Adding it, on a finer grid, moved 34 structures' free energies by 0.3 kJ/mol on average (0.4% of a typical barrier), and by at most 3.", "separate_reactants": {"about": "The zero of every level is the cluster alone at 1 mol/L, and the etchant together with its waters at 1 mol/L, each in the continuum.", "cluster": {"centre": "Si2", "centre's_charge": 1.59, "centre's_neighbours": [{"atoms": "Si2–O5", "group": "O(Si), which leaves", "length_ang": 1.673, "bond_order": 0.7, "charge": -1.01, "hydrogen_bonds_accepted": 0}, {"atoms": "Si2–C1", "group": "CH₃", "length_ang": 1.865, "bond_order": 0.82, "charge": -0.92, "angle_from_the_leaving_atom": 108}, {"atoms": "Si2–C3", "group": "CH₃", "length_ang": 1.862, "bond_order": 0.84, "charge": -0.91, "angle_from_the_leaving_atom": 107}, {"atoms": "Si2–C4", "group": "CH₃", "length_ang": 1.865, "bond_order": 0.82, "charge": -0.92, "angle_from_the_leaving_atom": 108}], "highest_filled_eV": -10.222, "lowest_empty_eV": 1.002}, "etchant_with_its_waters": {"molecules": "F⁻ + 3 H₂O", "highest_filled_eV": -11.043, "imaginary_modes_counted_as_real_per_cm": ["44i"]}}, "mechanism": "associative: the centre takes a new group, and the bond breaks afterwards", "lowest_path_found": [{"point": "the reactants' complex", "molecules": "Si₂C₃H₁₂O + F⁻ + 3 H₂O", "free_energy_at_25_C_kJ_per_mol": {"ωB97M-V": 35.8, "PBE0-D3(BJ)": 35.7, "r²SCAN-D4": 32.8, "LC-ωPBE-D3(BJ)": 38.0, "CCSD(T)": 38.4, "ωB97M-V in C-PCM": 42.8}, "energy_without_thermal_terms_by_ωB97M-V_kJ_per_mol": -27.7, "centre": "Si2", "centre's_charge": 1.57, "centre's_neighbours": [{"atoms": "Si2–O5", "group": "O(Si), which leaves", "length_ang": 1.694, "bond_order": 0.67, "charge": -0.99, "hydrogen_bonds_accepted": 2}, {"atoms": "Si2–C1", "group": "CH₃", "length_ang": 1.863, "bond_order": 0.84, "charge": -0.91, "angle_from_the_leaving_atom": 108}, {"atoms": "Si2–C3", "group": "CH₃", "length_ang": 1.861, "bond_order": 0.84, "charge": -0.91, "angle_from_the_leaving_atom": 107}, {"atoms": "Si2–C4", "group": "CH₃", "length_ang": 1.859, "bond_order": 0.85, "charge": -0.9, "angle_from_the_leaving_atom": 107}], "imaginary_modes_counted_as_real_per_cm": ["6i"]}, {"point": "saddle 1", "what": "Between the two ends of its descents, Si2–F7 forms.", "unstable_mode_per_cm": "114i", "that_mode_mostly_changes": ["Si2–F7"], "free_energy_at_25_C_kJ_per_mol": {"ωB97M-V": 85.9, "PBE0-D3(BJ)": 95.9, "r²SCAN-D4": 87.7, "LC-ωPBE-D3(BJ)": 97.0, "CCSD(T)": 93.5, "ωB97M-V in C-PCM": 83.8}, "energy_without_thermal_terms_by_ωB97M-V_kJ_per_mol": 16.1, "centre": "Si2", "centre's_charge": 1.54, "centre's_neighbours": [{"atoms": "Si2–O5", "group": "O(Si), which leaves", "length_ang": 1.771, "bond_order": 0.55, "charge": -1.02, "hydrogen_bonds_accepted": 1}, {"atoms": "Si2–C1", "group": "CH₃", "length_ang": 1.88, "bond_order": 0.83, "charge": -0.88, "angle_from_the_leaving_atom": 96}, {"atoms": "Si2–C3", "group": "CH₃", "length_ang": 1.88, "bond_order": 0.84, "charge": -0.88, "angle_from_the_leaving_atom": 96}, {"atoms": "Si2–C4", "group": "CH₃", "length_ang": 1.875, "bond_order": 0.84, "charge": -0.89, "angle_from_the_leaving_atom": 100}, {"atoms": "Si2–F7", "group": "F", "length_ang": 2.283, "bond_order": 0.18, "charge": -0.74, "hydrogen_bonds_accepted": 1, "angle_from_the_leaving_atom": 173}]}, {"point": "intermediate 1", "what": "an adduct", "molecules": "Si₂C₃H₁₂OF⁻ + 3 H₂O", "free_energy_at_25_C_kJ_per_mol": {"ωB97M-V": 74.9, "PBE0-D3(BJ)": 86.0, "r²SCAN-D4": 77.3, "LC-ωPBE-D3(BJ)": 87.5, "CCSD(T)": 80.4, "ωB97M-V in C-PCM": 73.3}, "energy_without_thermal_terms_by_ωB97M-V_kJ_per_mol": 3.9, "centre": "Si2", "centre's_charge": 1.54, "centre's_neighbours": [{"atoms": "Si2–O5", "group": "O(Si), which leaves", "length_ang": 1.864, "bond_order": 0.45, "charge": -1.02, "hydrogen_bonds_accepted": 1}, {"atoms": "Si2–C1", "group": "CH₃", "length_ang": 1.893, "bond_order": 0.82, "charge": -0.88, "angle_from_the_leaving_atom": 91}, {"atoms": "Si2–C3", "group": "CH₃", "length_ang": 1.885, "bond_order": 0.82, "charge": -0.89, "angle_from_the_leaving_atom": 94}, {"atoms": "Si2–C4", "group": "CH₃", "length_ang": 1.891, "bond_order": 0.82, "charge": -0.88, "angle_from_the_leaving_atom": 91}, {"atoms": "Si2–F7", "group": "F", "length_ang": 1.923, "bond_order": 0.33, "charge": -0.68, "hydrogen_bonds_accepted": 1, "angle_from_the_leaving_atom": 174}]}, {"point": "saddle 2", "what": "Between the two ends of its descents, Si2–O5 breaks.", "unstable_mode_per_cm": "78i", "that_mode_mostly_changes": ["Si2–O5"], "free_energy_at_25_C_kJ_per_mol": {"ωB97M-V": 82.6, "PBE0-D3(BJ)": 90.6, "r²SCAN-D4": 82.1, "LC-ωPBE-D3(BJ)": 94.8, "CCSD(T)": 87.9, "ωB97M-V in C-PCM": 81.0}, "energy_without_thermal_terms_by_ωB97M-V_kJ_per_mol": 8.8, "centre": "Si2", "centre's_charge": 1.58, "centre's_neighbours": [{"atoms": "Si2–O5", "group": "O(Si), which leaves", "length_ang": 2.245, "bond_order": 0.23, "charge": -1.02, "hydrogen_bonds_accepted": 2}, {"atoms": "Si2–C1", "group": "CH₃", "length_ang": 1.877, "bond_order": 0.83, "charge": -0.89, "angle_from_the_leaving_atom": 87}, {"atoms": "Si2–C3", "group": "CH₃", "length_ang": 1.88, "bond_order": 0.83, "charge": -0.89, "angle_from_the_leaving_atom": 85}, {"atoms": "Si2–C4", "group": "CH₃", "length_ang": 1.882, "bond_order": 0.83, "charge": -0.88, "angle_from_the_leaving_atom": 84}, {"atoms": "Si2–F7", "group": "F", "length_ang": 1.742, "bond_order": 0.48, "charge": -0.67, "hydrogen_bonds_accepted": 0, "angle_from_the_leaving_atom": 179}]}, {"point": "the products' complex", "molecules": "SiC₃H₉F + SiH₃O⁻ + 3 H₂O", "free_energy_at_25_C_kJ_per_mol": {"ωB97M-V": 55.0, "PBE0-D3(BJ)": 54.5, "r²SCAN-D4": 47.5, "LC-ωPBE-D3(BJ)": 62.8, "CCSD(T)": 55.2, "ωB97M-V in C-PCM": 60.0}, "energy_without_thermal_terms_by_ωB97M-V_kJ_per_mol": -3.0, "centre": "Si2", "centre's_charge": 1.64, "centre's_neighbours": [{"atoms": "Si2–O5", "group": "O(Si), which leaves", "length_ang": 4.841, "bond_order": 0, "charge": -1.05, "hydrogen_bonds_accepted": 3}, {"atoms": "Si2–C1", "group": "CH₃", "length_ang": 1.855, "bond_order": 0.84, "charge": -0.92}, {"atoms": "Si2–C3", "group": "CH₃", "length_ang": 1.855, "bond_order": 0.85, "charge": -0.92}, {"atoms": "Si2–C4", "group": "CH₃", "length_ang": 1.855, "bond_order": 0.85, "charge": -0.92}, {"atoms": "Si2–F7", "group": "F", "length_ang": 1.667, "bond_order": 0.58, "charge": -0.58, "hydrogen_bonds_accepted": 2}], "imaginary_modes_counted_as_real_per_cm": ["42i"]}], "barrier": {"at_25_C_kJ_per_mol": {"ωB97M-V": 85.9, "PBE0-D3(BJ)": 95.9, "r²SCAN-D4": 87.7, "LC-ωPBE-D3(BJ)": 97.0, "CCSD(T)": 93.5, "ωB97M-V in C-PCM": 83.8}, "range_over_the_methods_kJ_per_mol": 13.2, "that_range_as_percent_of_ωB97M-V's_barrier": 15, "by_ωB97M-V_it_runs": "from the separate reactants to saddle 1", "its_parts_by_ωB97M-V_kJ_per_mol": {"energy_in_a_vacuum": -38.7, "the_continuum": 54.7, "zero_point_energy": 11.0, "thermal_enthalpy": -2.8, "minus_T_times_entropy": 61.6}, "the_same_rise_by_the_structures'_B3LYP-D4_kJ_per_mol": 99.6}, "rates": [{"celsius": 25, "barrier_by_ωB97M-V_kJ_per_mol": 85.9, "log10_of_the_rate_per_second_with_1_mol_per_L_of_etchant": {"ωB97M-V": -2.3, "PBE0-D3(BJ)": -4.0, "r²SCAN-D4": -2.6, "LC-ωPBE-D3(BJ)": -4.2, "CCSD(T)": -3.6, "ωB97M-V in C-PCM": -1.9}, "log10_of_the_dilute_rate_constant_from_the_separate_reactants_by_ωB97M-V_L_per_mol_s": -2.3}, {"celsius": 80, "barrier_by_ωB97M-V_kJ_per_mol": 97.0, "log10_of_the_rate_per_second_with_1_mol_per_L_of_etchant": {"ωB97M-V": -1.5, "PBE0-D3(BJ)": -3.0, "r²SCAN-D4": -1.8, "LC-ωPBE-D3(BJ)": -3.1, "CCSD(T)": -2.6, "ωB97M-V in C-PCM": -1.2}}], "net_reaction": {"about": "That bond's reaction with the neutral reagent, between separate molecules in the continuum with no explicit water, each at 1 mol/L but for water, which is pure. Against eight measured equilibria, ωB97M-V's net reactions are 28 kJ/mol (109%) too favourable for the four in which HF replaces a borate's OH, and 6 (47%) off on average for the rest. Against the NBS tables (Wagman et al., J. Phys. Chem. Ref. Data 11, Suppl. 2, 1982), ωB97M-V in SMD hydrates a lone HF 14 kJ/mol (43%) too weakly, and a water 4 kJ/mol (16%) too strongly, which by itself makes the side with HF too high.", "smiles": "C[Si](C)(C)O[SiH3] + F >> C[Si](C)(C)F + O[SiH3]", "free_energy_at_25_C_kJ_per_mol": {"ωB97M-V": -36.6, "PBE0-D3(BJ)": -34.0, "r²SCAN-D4": -38.8, "LC-ωPBE-D3(BJ)": -33.3, "CCSD(T)": -33.9, "ωB97M-V in C-PCM": -33.4}, "energy_without_thermal_terms_by_ωB97M-V_kJ_per_mol": -31.1}, "other_saddles_or_held_points": {"about": "These are the structures' own B3LYP-D4 energies, with no thermal terms, above the reactants' complex. None is on the paths above.", "list": [{"between": ["the reactants' complex", "the products' complex"], "is_a_saddle": true, "energy_kJ_per_mol": 86.9, "changing_bonds_ang": ["Si–O 2.74"]}]}, "starts_in_the_search": 10895, "series": ["Si–OSiH₃, with OH or CH₃ on the centre, in which what changes is the number of CH₃ groups on the centre", "Si–OSiH₃, with F or CH₃ on the centre, in which what changes is the number of CH₃ groups on the centre", "Si–OSiH₃, with OSiH₃ or CH₃ on the centre, in which what changes is the number of CH₃ groups on the centre", "Si(CH₃)₂R–OSiH₃, in which what changes is the group R on the centre", "Si(CH₃)₃–OSiH₃ with each etchant"], "structures_ang": {"the separate cluster": ["C 0.764 1.252 1.228", "Si 0.421 -0.185 0.090", "C 1.201 -1.754 0.718", "C 0.972 0.202 -1.650", "O -1.230 -0.450 0.065", "Si -2.669 0.259 -0.264", "H 1.847 1.455 1.278", "H 0.409 1.042 2.251", "H 0.264 2.168 0.873", "H 2.298 -1.651 0.758", "H 0.963 -2.605 0.058", "H 0.844 -1.995 1.733", "H 0.472 1.108 -2.032", "H 0.740 -0.631 -2.334", "H 2.061 0.376 -1.682", "H -2.909 1.408 0.646", "H -3.740 -0.747 -0.069", "H -2.708 0.747 -1.667"], "the reactants' complex": ["C -0.925 0.721 -2.708", "Si 0.123 0.708 -1.168", "C 1.838 1.347 -1.504", "C -0.687 1.623 0.233", "O 0.275 -0.903 -0.667", "Si 0.614 -2.334 -1.429", "F -0.380 -1.131 3.542", "O -1.745 -1.671 1.373", "O 1.680 -0.849 1.950", "O -1.181 1.278 4.027", "H -0.453 0.143 -3.519", "H -1.063 1.754 -3.068", "H -1.922 0.291 -2.514", "H 2.463 1.295 -0.598", "H 2.331 0.761 -2.297", "H 1.798 2.399 -1.833", "H -0.078 1.560 1.149", "H -0.795 2.688 -0.032", "H -1.688 1.221 0.453", "H -0.592 -2.830 -2.136", "H 1.023 -3.309 -0.393", "H 1.711 -2.145 -2.409", "H -1.255 -1.487 2.219", "H -1.140 -1.351 0.682", "H 0.919 -0.955 2.583", "H 1.257 -0.866 1.073", "H -0.869 0.347 3.834", "H -1.260 1.693 3.156"], "saddle 1": ["C 1.135 1.046 -0.467", "Si -0.424 0.570 0.471", "C -0.734 -1.133 1.203", "C -1.345 1.989 1.280", "O -1.433 0.337 -0.966", "Si -2.349 1.263 -1.942", "F 1.013 0.643 2.244", "O 2.163 -2.469 -0.676", "O 2.696 -1.155 1.680", "O -0.152 -1.880 -2.209", "H 1.636 0.151 -0.868", "H 1.857 1.591 0.155", "H 0.859 1.677 -1.328", "H 0.104 -1.818 1.005", "H -0.858 -1.073 2.294", "H -1.643 -1.579 0.769", "H -2.396 1.704 1.460", "H -1.355 2.870 0.615", "H -0.898 2.290 2.237", "H -1.659 2.526 -2.326", "H -3.638 1.635 -1.298", "H -2.651 0.502 -3.182", "H 2.133 -3.403 -0.422", "H 2.334 -1.982 0.171", "H 2.036 -0.418 1.912", "H 3.558 -0.718 1.621", "H 0.630 -2.045 -1.638", "H -0.617 -1.121 -1.795"], "intermediate 1": ["C -1.616 -0.251 0.235", "Si 0.172 -0.860 0.120", "C 0.450 -2.619 -0.498", "C 1.688 0.083 0.744", "O 0.351 -0.084 -1.565", "Si -0.026 -0.524 -3.080", "F -0.026 -1.481 1.929", "O -0.462 2.981 1.759", "O 0.227 2.565 -0.976", "O -0.618 0.640 3.379", "H -2.204 -0.789 0.993", "H -1.636 0.820 0.494", "H -2.123 -0.353 -0.738", "H 0.475 -3.360 0.314", "H 1.401 -2.684 -1.054", "H -0.351 -2.915 -1.198", "H 1.386 0.995 1.283", "H 2.353 0.386 -0.078", "H 2.264 -0.533 1.453", "H 0.970 -1.470 -3.660", "H -1.359 -1.187 -3.178", "H -0.059 0.681 -3.955", "H -0.222 2.751 0.835", "H -0.493 2.130 2.248", "H 0.268 1.606 -1.235", "H -0.496 2.933 -1.506", "H 0.064 0.720 4.061", "H -0.380 -0.181 2.873"], "saddle 2": ["C 1.686 1.006 0.702", "Si 0.715 1.185 -0.894", "C 1.087 -0.023 -2.285", "C -0.871 2.200 -0.901", "O -0.618 -0.449 -0.123", "Si -1.997 -0.978 -0.787", "F 1.720 2.471 -1.502", "O 0.403 -1.973 3.244", "O -1.061 0.283 2.419", "O 0.953 -2.484 0.534", "H 2.763 0.984 0.463", "H 1.516 1.892 1.338", "H 1.444 0.113 1.288", "H 0.187 -0.235 -2.882", "H 1.441 -0.984 -1.881", "H 1.860 0.373 -2.962", "H -0.668 3.258 -1.128", "H -1.381 2.145 0.073", "H -1.576 1.825 -1.661", "H -2.144 -2.458 -0.635", "H -3.202 -0.368 -0.147", "H -2.107 -0.691 -2.247", "H 0.673 -2.239 2.336", "H -0.142 -1.171 3.079", "H -0.915 0.044 1.457", "H -2.017 0.212 2.556", "H 1.859 -2.240 0.296", "H 0.392 -1.700 0.249"], "the products' complex": ["C 1.472 0.118 0.960", "Si 1.240 1.795 0.203", "C 2.483 2.169 -1.122", "C 1.089 3.146 1.464", "O -1.582 -2.119 -0.192", "Si -0.659 -3.163 0.614", "F -0.235 1.740 -0.572", "O -0.628 -0.705 -2.232", "O -2.363 0.201 0.836", "O -3.792 -2.905 -1.403", "H 1.486 -0.667 0.187", "H 2.431 0.081 1.502", "H 0.665 -0.111 1.675", "H 3.494 2.219 -0.684", "H 2.272 3.137 -1.604", "H 2.485 1.385 -1.897", "H 0.878 4.116 0.985", "H 0.283 2.928 2.184", "H 2.033 3.241 2.026", "H -1.251 -4.539 0.653", "H 0.705 -3.321 0.019", "H -0.441 -2.769 2.042", "H -0.965 -1.256 -1.467", "H -0.533 0.184 -1.854", "H -1.772 0.837 0.403", "H -2.067 -0.686 0.476", "H -3.784 -2.443 -2.254", "H -2.945 -2.612 -0.948"]}, "run_times": ["search by a learned potential (OrbMol-v2) plus a model of solvation (28 atoms): 551 s on 32 vCPUs (Intel Xeon).", "convergence of saddles, with the descents to their ends, by B3LYP-D4 in C-PCM water, in PySCF, 3 runs (28 atoms): 439 to 568 s each on 8 vCPUs (AMD EPYC, Intel Xeon).", "relaxation of the lowest candidates by B3LYP-D4 in C-PCM water, in PySCF, 3 runs (28 atoms): 443 to 490 s each on 8 vCPUs (AMD EPYC).", "vibrations by B3LYP-D4 in C-PCM water, in PySCF, 6 runs (18 to 28 atoms): 165 to 993 s each on 16 vCPUs (AMD EPYC).", "search by a learned potential (OrbMol-v2) plus a model of solvation, 3 runs (10 to 18 atoms): 19 to 223 s each on 16 vCPUs (AMD EPYC, Intel Xeon).", "relaxation of the lowest candidates by B3LYP-D4 in C-PCM water, in PySCF, 5 runs (2 to 18 atoms): 12 to 288 s each on 4 vCPUs (AMD EPYC, Intel Xeon).", "vibrations by B3LYP-D4 in C-PCM water, in PySCF, 4 runs (2 to 14 atoms): 7 to 202 s each on 4 vCPUs (AMD EPYC, Intel Xeon).", "search by a learned potential (OrbMol-v2) plus a model of solvation, 2 runs (2 to 6 atoms): 11 to 18 s each on 4 vCPUs (AMD EPYC).", "def2-TZVPD single points in PySCF, in four functionals in SMD water, and in ωB97M-V also in C-PCM and a vacuum, 10 runs (2 to 28 atoms): 11 to 816 s each on 4 vCPUs (AMD EPYC, Intel Xeon)."]}